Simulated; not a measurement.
{"formula": "Ca3La3(BO3)5", "space_group": "P6_3mc", "property": "orbital make-up of the electronic states", "method": {"name": "r²SCAN, with Löwdin's projections of the states", "program": "our DFT code", "known_error": "In our tests on 61 crystals, our DFT code and VASP agreed within 0.05 eV on a centre and 1 point on a share nine times in ten, but another choice of orbitals often changes a share by 10 to 60% of itself, and typically moves a centre by 0.1 eV, or by 0.3 for an early metal's d and 0.7 for a metal's p."}, "notes": ["Our DFT code projects the states on free atoms' orbitals, made orthogonal by Löwdin's method, and our own script averages over energy, so counts and shares are approximate.", "A shell's centre is the mean energy of the middle 80% of its filled states, over all its element's atoms, and its marks are the means around their 10% and 90% points. Its count includes its share of the bonds, so a formally empty shell has one too.", "What a shell has below the lowest energy that is counted, as in the 2s bands of N, O and F, is left out, so its count can be short.", "Energies are from the valence-band top, and states are counted down to −12 eV. A shell may have gaps between its marks, so its centre is a mean and needn't be a level. Weight in a distant band can pull a mark far out, and the centre too.", "The shares of the highest filled and the lowest empty state are means over any states that are degenerate with them. Those within 0.3 eV can differ, since a flatter band nearby can outweigh that state.", "The rest of the states lies in shells that aren't named, such as most elements' outer s, or in no orbital, as between the atoms. Most metals' empty p shells aren't projected on, so their neighbours' counts and shares take in part of that weight.", "The empty d shell of Ca is projected on for the shares, and not for the counts.", "The d shells of Ca and La are wide enough to take in part of the neighbours' states, so their weight in the filled states can be too high.", "The f shell of La is empty in the free atom, so its count is mixed in from other states, and its weight in the filled states depends much on the projection.", "r²SCAN puts the empty f levels of La too low, so their share of the lowest empty states can be too high.", "The remaining notes are on the crystal's structure and ground state.", "The gap in r²SCAN is typically 20 to 30% too narrow, by our tests."], "structure": {"cell": {"a": 10.52, "c": 6.393}, "sites": [["Ca", "6c", 0.473, 0.527, 0], ["La", "6c", 0.1563, 0.8437, 0.3202], ["B", "2a", 0, 0, 0.4852], ["B", "2b", "1/3", "2/3", 0.3355], ["B", "6c", 0.1989, 0.8011, 0.7863], ["O", "6c", 0.0754, 0.9246, 0.9786], ["O", "6c", 0.2265, 0.7735, 0.9839], ["O", "6c", 0.4096, 0.5904, 0.3351], ["O", "12d", 0.0724, 0.3738, 0.685]], "relaxed_in": "r²SCAN", "starting_structure": "a measured one from the Crystallography Open Database"}, "values": {"filled_shells": {"La 5d": {"electrons_per_atom": 1.1, "centre_eV": -2.97, "lower_mark_eV": -5.4, "upper_mark_eV": -1.1}, "La 4f": {"electrons_per_atom": 0.2, "centre_eV": -2.02, "lower_mark_eV": -4.9, "upper_mark_eV": -0.5}, "B 2p": {"electrons_per_atom": 1.0, "centre_eV": -4.27, "lower_mark_eV": -5.2, "upper_mark_eV": -2.9}, "O 2p": {"electrons_per_atom": 5.0, "centre_eV": -2.57, "lower_mark_eV": -5.3, "upper_mark_eV": -0.7}}, "shares_within_0.3_eV_of_the_valence_band_top_percent": {"O 2p": 93, "La 5d": 3, "La 4f": 2, "Ca 3d": 1, "the rest": 1}, "shares_within_0.3_eV_of_the_conduction_band_bottom_percent": {"La 4f": 95, "La 5d": 2, "O 2p": 1, "Ca 3d": 1, "the rest": 1}, "shares_of_the_highest_filled_state_percent": {"O 2p": 96, "La 4f": 3, "La 5d": 1, "the rest": 1}, "shares_of_the_lowest_empty_state_percent": {"La 4f": 93, "La 5d": 2, "Ca 3d": 2, "O 2p": 1, "B 2p": 1, "the rest": 1}}, "ground_state": {"method": "r²SCAN", "program": "our DFT code", "energy_above_hull_meV_per_atom": 0, "magnetic_order": "none"}, "run_times": {"this_property": ["Our DFT code, r²SCAN single point with density of states, 2 runs (52 atoms, 36 k-points, 324-point k-mesh for the density of states): 1.9 to 2.0 min each on 16 vCPUs (AMD EPYC).", "Of these, the runs added for the analysis of the shells (methods run: r²SCAN) used 32 vCPU-minutes.", "Of these, the runs added for the analysis of the band edges (methods run: r²SCAN) used 31 vCPU-minutes.", "A calculation may also rest on runs that weren't added for it."]}}